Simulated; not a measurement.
{"formula": "ZrRhIn", "space_group": "P-62m", "property": "Bader charges", "method": {"name": "r²SCAN, with Bader's analysis of the density", "program": "our DFT code", "known_error": "In our tests on over 100 crystals, our DFT code's and VASP's mean charges of an element differed by 0.01 e in the median, and by about 0.3 e at most, in perchlorates, where our DFT code's match a calculation with all the electrons."}, "notes": ["Sites are numbered by element in the order of the structure's list, and are given only where an element's atoms differ by 0.05 e or more.", "A Bader charge is not an oxidation state: in a salt it's usually smaller, and in an alloy it also counts how the atoms share the space.", "Our own script averages the atoms' charges, and gives any maximum of the density on a bond between two like atoms of a non-metal or metalloid to those atoms.", "Electrons between the atoms, as in an electride, count as an atom's unless the density has a maximum there."], "values": {"mean_charges_e": {"Zr": 1.56, "Rh": -1.48, "In": -0.08}, "charges_of_unlike_sites_e": {"Rh1": -1.22, "Rh2": -1.62}, "mean_basin_volumes_Å3": {"Zr": 14.7, "Rh": 22.2, "In": 19.5}}, "structure": {"cell": {"a": 7.611, "c": 3.376}, "sites": [["Zr", "3f", 0.395, 0, 0], ["Rh", "1a", 0, 0, 0], ["Rh", "2d", "1/3", "2/3", 0.5], ["In", "3g", 0.7258, 0, 0.5]], "relaxed_in": "r²SCAN", "starting_structure": "a calculated one from the Alexandria database"}, "ground_state": {"method": "r²SCAN", "program": "our DFT code", "energy_above_hull_meV_per_atom": 28, "magnetic_order": "none"}, "run_times": {"this_property": ["Our DFT code, r²SCAN single point with Bader charges (9 atoms, 735 k-points): 31 s on 4 vCPUs (AMD EPYC)."]}}